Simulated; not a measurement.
{"formula": "Ba2Mg2Sb2O", "space_group": "P6_3/mmc", "property": "effective masses", "method": {"name": "r²SCAN+rVV10 without spin–orbit coupling or phonons, as the bare bands' conductivity masses, averaged over each edge's carriers at 300 K", "program": "The DFT code and BoltzTraP2 26.3.1", "known_error": "In our tests against HSE06 with spin–orbit coupling, r²SCAN's mean masses were 8% off for the electrons of 12 semiconductors and 13% off for the holes of nine, which were mostly too light."}, "notes": ["A carrier's mass is the harmonic mean over directions.", "The distance to the next band is the least at one k-point, among the states within 0.1 eV of the edge.", "Spin–orbit coupling on its heavy atoms can change the masses markedly.", "The remaining notes are on the crystal's structure and ground state.", "Without spin–orbit coupling, a narrow gap in r²SCAN+rVV10 of a compound of Sb, Te, Hg or Tl can be too wide as well as too narrow.", "With spin–orbit coupling a gap in r²SCAN+rVV10 is usually too narrow, so it needn't be nearer the real one than the gap without."], "structure": {"cell": {"a": 4.773, "c": 20.07}, "sites": [["Ba", "2a", 0, 0, 0], ["Ba", "2b", 0, 0, 0.25], ["Mg", "4f", "1/3", "2/3", 0.1523], ["Sb", "4f", "1/3", "2/3", 0.6116], ["O", "2c", "1/3", "2/3", 0.25]], "relaxed_in": "r²SCAN+rVV10", "starting_structure": "a calculated one from the Open Quantum Materials Database"}, "values": {"electron_mass_mₑ": 0.32, "electron_masses_by_direction_mₑ": {"in the ab plane": 0.25, "along c": 0.67}, "electron_density_of_states_mass_mₑ": 0.88, "effective_density_of_conduction_states_at_300_K_per_cm3": 2.1e+19, "conduction_bottom_at": "M", "distance_to_the_next_conduction_band_eV": 0.13, "hole_mass_mₑ": 0.56, "hole_masses_by_direction_mₑ": {"in the ab plane": 0.44, "along c": 1.2}, "hole_density_of_states_mass_mₑ": 0.93, "effective_density_of_valence_states_at_300_K_per_cm3": 2.3e+19, "valence_top_at": "Γ", "distance_to_the_next_valence_band_eV": 0.0}, "ground_state": {"method": "r²SCAN+rVV10", "program": "dft", "energy_above_hull_meV_per_atom": 78, "magnetic_order": "none"}, "notes_on_the_results": {"notes": ["Two bands meet at the valence top, to within 5 meV."]}, "run_times": {"this_property": ["r²SCAN+rVV10 single point with band energies, 6 runs (14 atoms, 50 k-points): from 7 s (bands at 24 k-points) to 31 s (bands at 320 k-points) on 16 vCPUs (AMD EPYC), summing to 1.9 min.", "BoltzTraP2, band interpolation and Boltzmann transport (14 atoms, 9 bands, 476 irreducible k-points): 10 s on 4 vCPUs (Intel Xeon).", "Together these used 31 vCPU-minutes."]}}